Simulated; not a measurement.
{"formula": "Ba4Ag2Mn2O2(AsO3)(AsO4)3", "space_group": "P1", "property": "effective masses", "method": {"name": "r²SCAN+U without spin–orbit coupling or phonons, as the bare bands' conductivity masses, averaged over each edge's carriers at 300 K", "program": "The DFT code and BoltzTraP2 26.3.1"}, "notes": ["A carrier's mass is the harmonic mean over directions.", "The distance to the next band is the least at one k-point, among the states within 0.1 eV of the edge.", "A density-of-states mass is that of one band with both spins which would hold as many carriers.", "The moments are held in their order, which a real crystal may have lost at 300 K. Another order, even of nearly the same energy, can halve or double a heavy mass.", "Values are capped at 50 mₑ. A heavier mass is only rough, and the interpolation's noise can make it far too light.", "These masses can depend strongly on the U, and with the same U two codes differed by a quarter in one of our tests. Real carriers in such a crystal may hop as small polarons, which are left out.", "Coordinates of k are in the reciprocal axes of the conventional cell.", "The remaining notes are on the crystal's structure and ground state.", "In our tests on oxides, the gap in r²SCAN with a U missed measured ones by 0.5 eV on average, and was about as often too wide as too narrow.", "r²SCAN+U can choose the wrong magnetic order, or give one to a crystal that really has none."], "caution": "Some of these results are doubtful; see the notes after them.", "values": {"electron_mass_mₑ": 11, "electron_masses_by_direction_mₑ": {"at 13° from a": 5.8, "at 14° from b": 11, "at 8° from the normal to the ab plane": "over 50"}, "electron_density_of_states_mass_mₑ": 5.3, "effective_density_of_conduction_states_at_300_K_per_cm3": 3.1e+20, "conduction_bottom_at": "zone-boundary point k = (0.5, −0.5, 0)", "distance_to_the_next_conduction_band_of_its_spin_eV": 0.14, "distance_to_the_conduction_bottom_of_the_other_spin_eV": 1.44, "hole_mass_mₑ": 4.0, "hole_masses_by_direction_mₑ": {"at 10° from a": 2.3, "at 10° from b": 3.4, "normal to the ab plane": "over 50"}, "hole_density_of_states_mass_mₑ": 3.1, "effective_density_of_valence_states_at_300_K_per_cm3": 1.4e+20, "valence_top_at": "zone-boundary point k = (0, 0, 0.5)", "distance_to_the_next_valence_band_of_its_spin_eV": 0.33, "distance_to_the_valence_top_of_the_other_spin_eV": 0.2}, "structure": {"cell": {"a": 5.875, "b": 8.748, "c": 9.558, "alpha": 63.96, "beta": 90.03, "gamma": 90.14}, "sites": [["Ag", "1a", 0, 0, 0], ["Ag", "1a", 0.5252, 0.6663, 1.0021], ["Ba", "1a", 0.5455, 0.0705, 0.7359], ["Ba", "1a", 0.5332, 0.6147, 0.594], ["Ba", "1a", 0.9908, 0.0513, 0.3957], ["Ba", "1a", 1.0261, 0.5991, 0.2656], ["Mn", "1a", 0.2552, 0.3377, -0.002], ["Mn", "1a", 0.7586, 0.338, 0.9987], ["As", "1a", 0.0244, 0.7475, 0.8083], ["As", "1a", 0.5035, 0.3182, 0.3269], ["As", "1a", 0.4904, 0.9301, 0.1928], ["As", "1a", 1.0175, 0.3401, 0.679], ["O", "1a", -0.0925, 0.7892, 0.9587], ["O", "1a", 0.2558, 0.2934, 0.7916], ["O", "1a", 0.2667, 0.3639, 0.2125], ["O", "1a", 0.2803, 0.8548, 0.3254], ["O", "1a", 0.503, 0.1088, 0.4493], ["O", "1a", 0.5062, 0.48, 0.914], ["O", "1a", 0.4976, 0.4396, 0.4236], ["O", "1a", 0.5069, 0.1489, 0.1005], ["O", "1a", 0.4202, 0.8771, 0.0464], ["O", "1a", 0.7373, 0.8475, 0.2834], ["O", "1a", 0.7448, 0.3657, 0.2162], ["O", "1a", 0.774, 0.303, 0.7883], ["O", "1a", 0.7961, 0.8121, 0.6808], ["O", "1a", 1.004, 0.5192, 0.9073], ["O", "1a", 1.0068, 0.1923, 0.0808], ["O", "1a", 1.0189, 0.5482, 0.5555], ["O", "1a", 1.002, 0.2113, 0.5897]], "relaxed_in": "r²SCAN+U (U = 1.7 eV on Mn)", "starting_structure": "a calculated one from the Materials Project"}, "ground_state": {"method": "r²SCAN+U", "program": "dft", "energy_above_hull_meV_per_atom": 47, "magnetic_order": "ferromagnetic", "kind_of_order_is_decided_in_this_method": false}, "notes_on_the_results": {"notes": ["Electrons, whose edge lies at the zone-boundary point k = (0.5, −0.5, 0): 5.77 mₑ at 13° from a, 11.0 at 14° from b and 75 at 8° from the normal to the ab plane, with a harmonic mean of 10.8. Their density-of-states mass, that of one band with both spins which would hold as many carriers as all their valleys do, is 5.34 mₑ. At the edge's own wavevector, the next band of its spin lies 0.20 eV higher. Among the states within 0.1 eV of the edge, that vertical distance falls to about 0.14 eV. The other spin's edge lies about 1.44 eV higher.", "Holes, whose edge lies at the zone-boundary point k = (0, 0, 0.5): 2.27 mₑ at 10° from a, 3.35 at 10° from b and 230 normal to the ab plane, with a harmonic mean of 4.04. Their density-of-states mass, that of one band with both spins which would hold as many carriers as all their valleys do, is 3.13 mₑ. At the edge's own wavevector, the next band of its spin lies 0.46 eV lower. Among the states within 0.1 eV of the edge, that vertical distance falls to about 0.33 eV. The other spin's edge lies about 0.20 eV lower.", "The gap of these bands, 1.30 eV, is well under HSE06's, 2.54, but HSE06 can overstate the gaps of such compounds, so either may be the nearer.", "The remaining notes are on the crystal's structure and ground state.", "The crystal's relaxation moved far from the starting structure.", "The magnetic order is undecided, since the lowest states are too close to rank with confidence.", "The gap depends on the order: in r²SCAN+U and on the same k-points, another state, with opposed spins and no net moment, has a gap that is 0.07 eV wider."], "on_the_method": {"known_error": "We have no test on magnets or on bands as narrow as its electrons' and holes', whose masses depend strongly on the functional and the U, and whose real carriers often hop as small polarons."}}, "run_times": {"this_property": ["r²SCAN+U single point with band energies, 4 runs (29 atoms, 96 k-points, spin-polarised): from 2.5 min (bands at 71 k-points) to 5.8 min (bands at 320 k-points) on 16 vCPUs (AMD EPYC), summing to 17 min.", "BoltzTraP2, band interpolation and Boltzmann transport (29 atoms, 5 bands, 338 irreducible k-points): 2 s on 4 vCPUs (AMD EPYC).", "Together these used 4.6 vCPU-hours."]}}